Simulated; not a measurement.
{"formula": "CaAu2Zn", "space_group": "R-3m", "property": "orbital make-up of the electronic states", "method": {"name": "r²SCAN, with Löwdin's projections of the states", "program": "our DFT code", "known_error": "In our tests on 61 crystals, our DFT code and VASP agreed within 0.05 eV on a centre and 1 point on a share nine times in ten, but another choice of orbitals often changes a share by 10 to 60% of itself, and typically moves a centre by 0.1 eV, or by 0.3 for an early metal's d and 0.7 for a metal's p."}, "notes": ["Our DFT code projects the states on free atoms' orbitals, made orthogonal by Löwdin's method, and our own script averages over energy, so counts and shares are approximate.", "A shell's centre is the mean energy of the middle 80% of its filled states, over all its element's atoms, and its marks are the means around their 10% and 90% points. Its count includes its share of the bonds, so a formally empty shell has one too.", "In our tests against measurement (in arXiv:1505.05245 and arXiv:2007.11150), r²SCAN put the d states of Zn and Cd 1.6 to 3.2 eV too high.", "Energies are from the Fermi level, and states are counted down to −12 eV, or −17 for Zn 3d. A shell may have gaps between its marks, so its centre is a mean and needn't be a level. Weight in a distant band can pull a mark far out, and the centre too.", "Densities of states are of both spins, and are converged to about 5%, except beside narrow peaks and in dips. Those at the Fermi level are averaged over about 0.1 eV, so beside a steep edge they take in its tail.", "The empty d shell of Ca is projected on for the shares, and not for the counts.", "The d shell of Ca is wide enough to take in part of the neighbours' states, so its weight at the Fermi level can be too high.", "These states are calculated without spin–orbit coupling, which would split Au 5d."], "caution": "Some of these results are doubtful; see the notes after them.", "structure": {"cell": {"a": 4.488, "c": 14.576}, "sites": [["Ca", "3a", 0, 0, 0], ["Au", "6c", 0, 0, 0.2118], ["Zn", "3b", 0, 0, 0.5]], "relaxed_in": "r²SCAN", "starting_structure": "a calculated one from the Alexandria database"}, "values": {"filled_shells": {"Au 5d": {"electrons_per_atom": 9.8, "centre_eV": -4.83, "lower_mark_eV": -6.2, "upper_mark_eV": -3.7}, "Zn 3d": {"electrons_per_atom": 10.0, "centre_eV": -7.67, "lower_mark_eV": -7.9, "upper_mark_eV": -6.7}}, "states_at_the_fermi_level_per_eV_per_atom": 0.38, "mean_states_per_eV_per_atom_in_ranges_from_the_fermi_level": {"−1.5 to 0 eV": 0.28, "−0.3 to 0 eV": 0.33, "0 to 0.3 eV": 0.41, "0 to 1.5 eV": 0.45}, "shares_at_the_fermi_level_percent": {"Ca 3d": 21, "Au 5d": 6, "the rest": 72}, "states_at_the_fermi_level_per_eV_per_atom_of_its_element": {"Ca 3d": 0.32, "Au 5d": 0.049, "Zn 3d": 0.005}}, "ground_state": {"method": "r²SCAN", "program": "our DFT code", "energy_above_hull_meV_per_atom": 50, "magnetic_order": "none"}, "notes_on_the_results": {"notes": ["Within 1.5 eV of the Fermi level the density of states, per eV and atom and averaged over about 0.1 eV, is highest (0.50) at +1.30 eV. Within 1.5 eV of the Fermi level it is lowest (0.27) at −0.50 eV.", "The rest of the states lies in shells that aren't named, such as most elements' outer s, or in no orbital, as between the atoms. At the Fermi level it is so large that the named shells are a poor description. Most metals' empty p shells aren't projected on, so their neighbours' counts and shares take in part of that weight.", "The remaining notes are on the crystal's structure and ground state.", "The crystal lies 50 meV per atom above another structure of this formula, one from OQMD in space group Pnma."]}, "run_times": {"this_property": ["Our DFT code, r²SCAN single point with density of states, 2 runs (4 atoms, 10×10×10 k-mesh, 18×18×18 k-mesh for the density of states): 11 to 14 s each on 16 vCPUs (Intel Xeon).", "Of these, the runs added for the analysis of the shells (methods run: r²SCAN) used 2.9 vCPU-minutes.", "Of these, the runs added for the analysis of the Fermi level (methods run: r²SCAN) used 3.7 vCPU-minutes.", "A calculation may also rest on runs that weren't added for it."]}}